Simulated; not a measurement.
{"formula": "Sb4Te3", "space_group": "R-3m", "property": "orbital make-up of the electronic states", "method": {"name": "r²SCAN+rVV10, with Löwdin's projections of the states", "program": "our DFT code", "known_error": "In our tests on 61 crystals, our DFT code and VASP agreed within 0.05 eV on a centre and 1 point on a share nine times in ten, but another choice of orbitals often changes a share by 10 to 60% of itself, and typically moves a centre by 0.1 eV, or by 0.3 for an early metal's d and 0.7 for a metal's p."}, "notes": ["Our DFT code projects the states on free atoms' orbitals, made orthogonal by Löwdin's method, and our own script averages over energy, so counts and shares are approximate.", "A shell's centre is the mean energy of the middle 80% of its filled states, over all its element's atoms, and its marks are the means around their 10% and 90% points. Its count includes its share of the bonds, so a formally empty shell has one too.", "Energies are from the Fermi level, and states are counted down to −17 eV. A shell may have gaps between its marks, so its centre is a mean and needn't be a level. Weight in a distant band can pull a mark far out, and the centre too.", "Densities of states are of both spins, and are converged to about 5%, except beside narrow peaks and in dips. Those at the Fermi level are averaged over about 0.1 eV, so beside a steep edge they take in its tail.", "The rest of the states lies in shells that aren't named, such as most elements' outer s, or in no orbital, as between the atoms.", "These states are calculated without spin–orbit coupling, which would split Sb 5p and Te 5p.", "The remaining notes are on the crystal's structure and ground state.", "The ground state's two gaps alone don't show whether spin–orbit coupling has inverted the bands."], "caution": "The crystal's structure or ground state is in some doubt; see the notes after the results.", "values": {"filled_shells": {"Sb 5s": {"electrons_per_atom": 1.9, "centre_eV": -9.41, "lower_mark_eV": -12.4, "upper_mark_eV": -3.4}, "Sb 5p": {"electrons_per_atom": 3.0, "centre_eV": -3.76, "lower_mark_eV": null, "upper_mark_eV": -1.5}, "Te 5s": {"electrons_per_atom": 1.9, "centre_eV": -11.78, "lower_mark_eV": -13.2, "upper_mark_eV": -7.3}, "Te 5p": {"electrons_per_atom": 4.2, "centre_eV": -3.33, "lower_mark_eV": -6.7, "upper_mark_eV": -1.3}}, "states_at_the_fermi_level_per_eV_per_atom": 0.03, "mean_states_per_eV_per_atom_in_ranges_from_the_fermi_level": {"−1.5 to 0 eV": 0.34, "−0.3 to 0 eV": 0.038, "0 to 0.3 eV": 0.11, "0 to 1.5 eV": 0.61}, "shares_at_the_fermi_level_percent": {"Sb 5p": 64, "Te 5p": 25, "Te 5s": 4, "Sb 5s": 3, "the rest": 4}, "states_at_the_fermi_level_per_eV_per_atom_of_its_element": {"Sb 5s": 0.002, "Sb 5p": 0.034, "Te 5s": 0.003, "Te 5p": 0.017}}, "structure": {"cell": {"a": 4.304, "c": 42.137}, "sites": [["Sb", "6c", 0, 0, 0.1485], ["Sb", "6c", 0, 0, 0.2868], ["Te", "3a", 0, 0, 0], ["Te", "6c", 0, 0, 0.4201]], "relaxed_in": "r²SCAN+rVV10", "starting_structure": "a calculated one from the Materials Cloud three-dimensional crystals database, as copied in the data set Massive Atomic Diversity"}, "ground_state": {"method": "r²SCAN+rVV10", "program": "our DFT code", "energy_above_hull_meV_per_atom": 6, "magnetic_order": "none"}, "notes_on_the_results": {"notes": ["Part of Sb 5p lies far down, among the s bands, which pull its lower mark down to −8.8 eV, so that isn't given as a value.", "Within 1.5 eV of the Fermi level the density of states, per eV and atom and averaged over about 0.1 eV, is highest (1.02) at +0.75 eV. Within 1.5 eV of the Fermi level it is lowest (0.011) at −0.05 eV.", "The remaining notes are on the crystal's structure and ground state.", "The ground state's bands, in r²SCAN+rVV10, touch or overlap only slightly, and that functional can close a real gap."]}, "run_times": {"this_property": ["Our DFT code, r²SCAN+rVV10 single point with density of states (7 atoms, 8×8×8 k-mesh, 18×18×18 k-mesh for the density of states): 30 s on 16 vCPUs (AMD EPYC)."]}}